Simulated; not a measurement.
{"formula": "Mg8Cu2Zn", "space_group": "Immm", "property": "plasma frequency and Fermi velocity", "method": {"name": "r²SCAN", "program": "The DFT code and BoltzTraP2 26.3.1", "known_error": "In our tests on 28 metals, its plasma frequencies missed the measured ones by 13% in the median and were mostly too high, most of all in the magnets Fe and FeSn, at 1.7 and 2.6 times the measured."}, "notes": ["BoltzTraP2 interpolated the bands from 3306 irreducible k-points. The sums over the Fermi surface are at 300 K, without spin–orbit coupling. The plasma frequency is Drude's, unscreened. All electrons are taken to have one mean free path λ, which isn't calculated. Correlations that make electrons heavier are left out."], "structure": {"cell": {"a": 4.47, "b": 7.016, "c": 13.253}, "sites": [["Mg", "4g", 0, 0.297, 0], ["Mg", "4i", 0, 0, 0.1569], ["Mg", "8l", 0, 0.2211, 0.3414], ["Cu", "4j", 0.5, 0, 0.3151], ["Zn", "2b", 0, 0.5, 0.5]], "relaxed_in": "r²SCAN", "starting_structure": "a calculated one from the Alexandria database"}, "values": {"plasma_frequency_eV": 5.64, "rms_fermi_velocity_1e5_m_per_s": 9.32, "resistivity_times_mean_free_path_1e-16_ohm_m2": 15.5, "lowest_plasma_frequency_eV": 5.12, "highest_plasma_frequency_eV": 6.22, "resistivity_times_mean_free_path_along_best_axis_1e-16_ohm_m2": 13.1, "resistivity_times_mean_free_path_along_worst_axis_1e-16_ohm_m2": 18.0}, "ground_state": {"method": "r²SCAN", "program": "dft", "energy_above_hull_meV_per_atom": 66, "magnetic_order": "none"}, "notes_on_the_results": {"notes": ["The plasma frequency is 6.22 eV along a, 5.51 along b and 5.12 along c, with a root mean square of 5.64. On their own k-mesh, these sums have 0.26 states per eV and atom at the Fermi level.", "The resistivity times λ is 13.1 × 10⁻¹⁶ Ω m² along a, 16.4 along b and 18.0 along c, with a harmonic mean of 15.5."]}, "run_times": {"this_property": ["r²SCAN single point with band energies, 10 runs (11 atoms, 243 k-points): from 10 s (bands at 188 k-points) to 33 s (bands at 1,653 k-points) on 16 vCPUs (AMD EPYC), summing to 3.0 min.", "BoltzTraP2, band interpolation and Boltzmann transport, 4 runs (11 atoms): from 11 s (6 bands, 77 irreducible k-points) to 20 s (7 bands, 1,178 irreducible k-points) on 4 vCPUs (AMD EPYC), summing to 59 s.", "BoltzTraP2, band interpolation and Boltzmann transport (11 atoms, 7 bands, 3,306 irreducible k-points): 43 s on 32 vCPUs (Intel Xeon).", "Together these used 75 vCPU-minutes."]}}